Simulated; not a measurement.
{"formula": "LaMg4Ni", "space_group": "Pmma", "property": "orbital make-up of the electronic states", "method": {"name": "r²SCAN, with Löwdin's projections of the states", "program": "our DFT code", "known_error": "In our tests on 61 crystals, our DFT code and VASP agreed within 0.05 eV on a centre and 1 point on a share nine times in ten, but another choice of orbitals often changes a share by 10 to 60% of itself, and typically moves a centre by 0.1 eV, or by 0.3 for an early metal's d and 0.7 for a metal's p."}, "notes": ["Our DFT code projects the states on free atoms' orbitals, made orthogonal by Löwdin's method, and our own script averages over energy, so counts and shares are approximate.", "A shell's centre is the mean energy of the middle 80% of its filled states, over all its element's atoms, and its marks are the means around their 10% and 90% points. Its count includes its share of the bonds, so a formally empty shell has one too.", "Energies are from the Fermi level, and states are counted down to −12 eV, or −17 for La 5d. A shell may have gaps between its marks, so its centre is a mean and needn't be a level. Weight in a distant band can pull a mark far out, and the centre too.", "Densities of states are of both spins, and are converged to about 5%, except beside narrow peaks and in dips. Those at the Fermi level are averaged over about 0.1 eV, so beside a steep edge they take in its tail.", "The d shell of La is wide enough to take in part of the neighbours' states, so its weight in the filled states and at the Fermi level can be too high.", "The f shell of La is empty in the free atom, so its count is mixed in from other states, and its weight in the filled states and at the Fermi level depends much on the projection."], "caution": "Some of these results are doubtful; see the notes after them.", "values": {"filled_shells": {"La 5d": {"electrons_per_atom": 2.9, "centre_eV": -1.44, "lower_mark_eV": -3.2, "upper_mark_eV": -0.2}, "La 4f": {"electrons_per_atom": 0.1, "centre_eV": -1.18, "lower_mark_eV": -2.3, "upper_mark_eV": -0.2}, "Ni 3d": {"electrons_per_atom": 9.1, "centre_eV": -1.71, "lower_mark_eV": -2.3, "upper_mark_eV": -1.1}}, "states_at_the_fermi_level_per_eV_per_atom": 0.68, "mean_states_per_eV_per_atom_in_ranges_from_the_fermi_level": {"−1.5 to 0 eV": 0.73, "−0.3 to 0 eV": 0.63, "0 to 0.3 eV": 0.7, "0 to 1.5 eV": 0.57}, "shares_at_the_fermi_level_percent": {"La 5d": 39, "Ni 3d": 12, "La 4f": 3, "the rest": 47}, "states_at_the_fermi_level_per_eV_per_atom_of_its_element": {"La 5d": 1.58, "La 4f": 0.11, "Ni 3d": 0.48}}, "structure": {"cell": {"a": 8.43, "b": 4.426, "c": 7.334}, "sites": [["La", "2e", 0.25, 0, 0.4182], ["Mg", "2a", 0, 0, 0], ["Mg", "2f", 0.25, 0.5, 0.0439], ["Mg", "4j", 0.0644, 0.5, 0.7072], ["Ni", "2e", 0.25, 0, 0.785]], "relaxed_in": "r²SCAN", "starting_structure": "a calculated one from the Alexandria database"}, "ground_state": {"method": "r²SCAN", "program": "our DFT code", "energy_above_hull_meV_per_atom": 17, "magnetic_order": "none"}, "notes_on_the_results": {"notes": ["Within 1.5 eV of the Fermi level the density of states, per eV and atom and averaged over about 0.1 eV, is highest (1.49) at the lower end of that range. Within 1.5 eV of the Fermi level it is lowest (0.39) at +0.85 eV.", "The rest of the states lies in shells that aren't named, such as most elements' outer s, or in no orbital, as between the atoms. At the Fermi level it is so large that the named shells are a poor description. Most metals' empty p shells aren't projected on, so their neighbours' counts and shares take in part of that weight."]}, "run_times": {"this_property": ["Our DFT code, r²SCAN single point with density of states (12 atoms, 200 k-points, 1,080-point k-mesh for the density of states): 33 s on 16 vCPUs (AMD EPYC)."]}}